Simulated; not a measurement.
{"formula": "BaB4O7", "space_group": "Pmn2_1", "property": "electronic permittivity and Born charges", "method": {"name": "HSE06 perturbation theory, with the ions held, on the structure from r²SCAN", "program": "dft", "known_error": "In our tests of HSE06 on 19 crystals without moments, the electronic permittivity was typically 2% from the measured one, and at worst 35% too low."}, "notes": ["The indices and the reflectance, at normal incidence, hold well below the gap and above the vibrations, and the polarisability is by Clausius and Mossotti's relation. A single permittivity is a mean over directions, and the single index and the reflectance follow from the mean electronic permittivity. The principal indices are listed lowest first, and the birefringence is their spread.", "Tensors have x along a and y in the plane of a and b, and a Born tensor is that of the atom at its site's listed position, with a row for each direction of the field. An element's sites are numbered in the structure's order.", "The structure's stability wasn't tested in HSE06.", "The remaining notes are on the crystal's structure and ground state.", "The gap in r²SCAN is typically 20 to 30% too narrow, by our tests."], "structure": {"cell": {"a": 10.951, "b": 4.52, "c": 4.301}, "sites": [["Ba", "2a", 0, 0.2199, 0], ["B", "4b", 0.1232, 0.6752, 0.4689], ["B", "4b", 0.2481, 0.8219, -0.0026], ["O", "2a", 0, 0.7529, 0.5701], ["O", "4b", 0.1377, 0.7347, 0.1404], ["O", "4b", 0.1482, 0.3656, 0.5344], ["O", "4b", 0.2174, 0.8766, 0.6441]], "relaxed_in": "r²SCAN", "starting_structure": "a calculated one from the Alexandria database"}, "values": {"electronic_permittivity": 3.1, "refractive_index": 1.76, "principal_refractive_indices": [1.76, 1.76, 1.763], "birefringence": 0.003, "reflectance_below_the_gap": 0.076, "electronic_polarisability_Å3_per_formula_unit": 10.5, "electronic_permittivity_tensor": [[3.1, 0, 0], [0, 3.11, 0], [0, 0, 3.1]], "born_charges_e": [{"site": "Ba", "mean": 2.82, "tensor": [[2.77, 0, 0], [0, 2.91, -0.05], [0, -0.06, 2.77]]}, {"site": "B1", "mean": 2.6, "tensor": [[2.69, -0.04, -0.15], [0.06, 2.65, -0.07], [0.04, 0.04, 2.47]]}, {"site": "B2", "mean": 2.57, "tensor": [[2.62, -0.13, 0.07], [-0.24, 2.49, -0.08], [-0.08, -0.01, 2.59]]}, {"site": "O1", "mean": -1.88, "tensor": [[-2.74, 0, 0], [0, -1.48, -0.11], [0, -0.1, -1.42]]}, {"site": "O2", "mean": -1.86, "tensor": [[-1.88, -0.19, 0.43], [-0.2, -1.57, 0.34], [0.41, 0.28, -2.11]]}, {"site": "O3", "mean": -1.92, "tensor": [[-1.91, 0.54, 0.13], [0.64, -2.36, 0.12], [0.04, 0.12, -1.49]]}, {"site": "O4", "mean": -1.86, "tensor": [[-1.54, -0.37, -0.31], [-0.39, -1.92, 0.2], [-0.35, 0.11, -2.12]]}]}, "measured": ["Measured on BaB4O7 (P21/c): refractive index 1.666 (powder, at 589 nm, greatest principal value, grain immersion in white light).", "Measured on BaB4O7 (P21/c): refractive index 1.594 (powder, at 589 nm, least principal value, grain immersion in white light)."], "ground_state": {"method": "r²SCAN", "program": "dft", "energy_above_hull_meV_per_atom": 0, "magnetic_order": "none"}, "run_times": {"this_property": ["HSE06 single point (24 atoms, 12 k-points): 9 s on 16 vCPUs (AMD EPYC).", "HSE06 DFPT permittivity and Born charges with their ground state (24 atoms, 12 k-points, further k-points of its own for the field's response): 40 s on 16 vCPUs (AMD EPYC).", "Together these used 13 vCPU-minutes."]}}